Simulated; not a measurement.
{"formula": "LiReO2F4", "space_group": "P-42_1m", "property": "Seebeck coefficient against doping and temperature", "of": {"carriers": "holes"}, "method": {"name": "Boltzmann equation at a constant relaxation time, on HSE06's bands with spin–orbit coupling, as our own script fitted them to its levels and r²SCAN's", "program": "The DFT code and BoltzTraP2 26.3.1", "known_error": "In our only tests with gaps over 1 eV in r²SCAN, on three oxides and TiCoSb, whose gaps reach 2.2 eV, it fell short of all 14 measured coefficients, typically by a third. Our checks add no k-points between the lines that a note describes, so a value can occasionally be off by several times what they show, above all where many bands cross near an edge, as in a supercell."}, "notes": ["Each mass is that of one parabolic band with as many holes and the same conductivity or Seebeck coefficient.", "The values without an axis are for grains of all orientations side by side.", "While one sign of carrier conducts, the coefficient depends on how the relaxation time changes with energy, and not on its length. The second set of values has scattering in proportion to the density of states, which in doped crystals missed measurements by more, nearly always falling short, and sometimes had the wrong sign.", "Doping only moves the Fermi level in the static crystal's bands, which is crude at 10²¹ per cm³. Phonon drag and polarons are left out, and whether the crystal can be so doped or so heated isn't calculated.", "The remaining notes are on the crystal's structure and ground state.", "The gap of a halide in r²SCAN+rVV10 is typically 25 to 35% too narrow, by our tests.", "With spin–orbit coupling a gap in r²SCAN+rVV10 is usually too narrow, so it needn't be nearer the real one than the gap without."], "caution": "Some of these results are doubtful; see the notes after them.", "structure": {"cell": {"a": 4.644, "c": 8.763}, "sites": [["Li", "2c", 0, 0.5, 0.0801], ["Re", "2c", 0, 0.5, 0.7219], ["O", "4e", 0.2, 0.7, 0.6023], ["F", "4e", 0.1885, 0.6885, 0.9047], ["F", "4e", 0.2195, 0.7195, 0.2402]], "relaxed_in": "r²SCAN+rVV10", "starting_structure": "a measured one from the Crystallography Open Database"}, "values": {"net_doping_per_cm3": [1e+18, 1e+19, 1e+20, 1e+21], "seebeck_coefficient_microvolt_per_K": {"300 K": [849, 651, 452, 251], "600 K": [858, 659, 460, 259], "900 K": [859, 660, 462, 260]}, "seebeck_coefficient_with_scattering_by_density_of_states_microvolt_per_K": {"300 K": [838, 640, 441, 242], "600 K": [856, 658, 459, 258], "900 K": [859, 661, 462, 260]}, "seebeck_coefficient_by_axis_microvolt_per_K": {"a": {"300 K": [844, 646, 447, 245], "600 K": [853, 655, 456, 254], "900 K": [855, 657, 458, 256]}, "c": {"300 K": [895, 697, 498, 300], "600 K": [885, 687, 488, 286], "900 K": [878, 679, 480, 278]}}, "conductivity_over_relaxation_time_1e18_per_ohm_m_s": {"300 K": [0.0005, 0.005, 0.05, 0.48], "600 K": [0.00027, 0.0027, 0.027, 0.26], "900 K": [0.00019, 0.0019, 0.019, 0.18]}, "conductivity_over_relaxation_time_by_axis_1e18_per_ohm_m_s": {"a": {"300 K": [0.00067, 0.0067, 0.067, 0.64], "600 K": [0.00035, 0.0035, 0.035, 0.33], "900 K": [0.00024, 0.0024, 0.023, 0.22]}, "c": {"300 K": [0.00016, 0.0016, 0.016, 0.16], "600 K": [0.00012, 0.0012, 0.012, 0.11], "900 K": [8.9e-05, 0.00089, 0.0089, 0.086]}}, "fermi_level_below_the_valence_band_top_eV": {"300 K": [-0.22, -0.16, -0.1, -0.04], "600 K": [-0.47, -0.35, -0.23, -0.11], "900 K": [-0.73, -0.55, -0.37, -0.19]}, "conductivity_mass_in_electron_masses": {"300 K": [56, 56, 57, 59], "600 K": [100, 100, 100, 110], "900 K": [150, 150, 150, 160]}, "seebeck_mass_in_electron_masses": {"300 K": [16, 16, 16, 15], "600 K": [8.4, 8.4, 8.3, 7.9], "900 K": [5.6, 5.6, 5.6, 5.3]}, "highest_power_factor_over_relaxation_time_1e10_W_per_m_K2_s": {"300 K": 3.0, "600 K": 1.7, "900 K": 1.2}, "doping_at_that_power_factor_per_cm3": {"300 K": 1e+21, "600 K": 1e+21, "900 K": 1e+21}, "seebeck_coefficient_at_that_power_factor_microvolt_per_K": {"300 K": 251, "600 K": 259, "900 K": 260}, "gap_of_these_bands_eV": 4.88}, "ground_state": {"method": "r²SCAN+rVV10", "program": "dft", "energy_above_hull_meV_per_atom": 0, "magnetic_order": "none"}, "notes_on_the_results": {"notes": ["The holes are so heavy that they may hop rather than move in bands, which the calculation assumes.", "The bands are r²SCAN's, corrected by a fit to HSE06's own levels at 39 k-points. Near the edges the fit misses a point that is left out of it by about 1 meV, on average.", "The bands have a gap of 4.88 eV, against a gap of 3.66 eV in r²SCAN with spin–orbit coupling.", "Within 0.3 eV of their top, the valence bands have maxima at A (one valley, shared by 2 bands). Valleys with a barrier of under 15 meV between them count as one. Where two bands cross, the interpolation can make the crossing look like a valley.", "The sums count the calculated bands' states within 1.2 eV of the band edges, with BoltzTraP2's limit on the Fermi function's argument (fd._FD_XMAX) set to 60. For the second set, our script finds the mean squared velocity at each energy in bins of 0.005 meV, on up to eight randomly shifted k-meshes.", "BoltzTraP2 interpolated the bands from 196 k-points that symmetry leaves distinct, and misses further points near the edges by about 1 meV. The crystal's lattice planes lie up to 8.8 Å apart, so each k-point near a band edge was put on a line of 12 across the zone, at right angles to those planes. As a check, the sums were repeated with lines of half as many, and with a Fourier series that is smoother from one line to the next, each time with other random shifts. That changes the given tables of Seebeck coefficients and conductivities by 1% or less, with a coefficient's size taken as at least 86 μV/K and at most 500.", "The highest power factor is sought among the dopings of 10¹⁷ to 10²¹ per cm³ that give the coefficient the carriers' own sign, and leave the Fermi level within 0.5 eV of the gap. At 300, 600 and 900 K it is still rising at one of those limits."]}, "run_times": {"this_property": ["r²SCAN single point, 2 runs (16 atoms): 7 s (75 k-points) and 13 s (192 k-points) on 4 vCPUs (AMD EPYC).", "r²SCAN single point with band energies, 2 runs (16 atoms, 75 k-points): 7 s (bands at 12 k-points) and 18 s (bands at 59 k-points) on 4 vCPUs (AMD EPYC).", "r²SCAN+SOC single point with band energies, 4 runs (16 atoms, 75 k-points): from 8 s (bands at 6 k-points) to 18 s (bands at 64 k-points) on 16 vCPUs (AMD EPYC), summing to 48 s.", "Gaussian-process model of a hybrid's correction to the bands, 3 runs: 1 to 2 s each on 4 vCPUs (AMD EPYC), summing to 5 s.", "HSE06+SOC single point with band energies, 2 runs (16 atoms, 18 k-points, light settings): 1.7 min (bands at 18 k-points) and 1.9 min (bands at 15 k-points) on 16 vCPUs (AMD EPYC).", "r²SCAN+SOC single point with band energies, 2 runs (16 atoms, 75 k-points, bands at 66 k-points): 53 to 56 s each on 16 vCPUs (Intel Xeon).", "BoltzTraP2, band interpolation and Boltzmann transport, 3 runs (16 atoms, 24 bands): from 20 s (104 irreducible k-points) to 46 s (196 irreducible k-points) on 4 vCPUs (AMD EPYC), summing to 89 s.", "BoltzTraP2, band interpolation and search for valleys (16 atoms, 24 bands, 70 irreducible k-points): 2 s on 4 vCPUs (AMD EPYC).", "Together these used 1.8 vCPU-hours."]}}